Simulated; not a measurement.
{"formula": "La2FeN3", "space_group": "Immm", "property": "magnetocrystalline anisotropy and orbital moments", "method": {"name": "r²SCAN with spin–orbit coupling, in the projected form, by second variation", "program": "dft", "known_error": "Our tests hardly cover such a crystal, and so don't give its error. r²SCAN has no unique form for spins that can tilt. On 60 random magnets with small cells, in the DFT code but with older PAW data and coarser k-meshes, the spin–orbit part in its multicollinear form, which we trust less, differed from the projected form's by a median of 21%, and had the other sign for 6. In the projected form, second variation came within 10% of self-consistent runs for 56 of the 58 of those that had both."}, "notes": ["The anisotropy is for 0 K, and includes the dipolar energy. We haven't tested the orbital moments against measurements.", "An element's sites are numbered as they come in the structure.", "The remaining notes are on the crystal's structure and ground state.", "r²SCAN can choose the wrong magnetic order, or give one to a crystal that really has none."], "caution": "Some of these results are doubtful; see the notes after them.", "structure": {"cell": {"a": 3.696, "b": 3.811, "c": 12.719}, "sites": [["La", "4i", 0, 0, 0.3531], ["Fe", "2a", 0, 0, 0], ["N", "2d", 0.5, 0, 0.5], ["N", "4i", 0, 0, 0.1555]], "relaxed_in": "r²SCAN", "starting_structure": "a calculated one, made by putting other elements into a structure from the Materials Project or the Crystallography Open Database and relaxing it with the learned potential PET-OMat"}, "values": {"anisotropy_constant_MJ_per_m3": 0.069, "anisotropy_energy_meV_per_magnetic_atom": 0.039, "easy_axis": "[−0.05 1 0]", "hard_axis": "[1 0.05 0]", "direction_is_clear_of_the_known_error": false, "orbital_moments_μB": {"spins along [−0.05 1 0]": {"Fe": 0.049, "N2": 0.003}, "spins along c": {"Fe": 0.047, "N2": -0.002}}}, "ground_state": {"method": "r²SCAN", "program": "dft", "energy_above_hull_meV_per_atom": 0, "magnetic_order": "antiferromagnetic"}, "notes_on_the_results": {"notes": ["In the calculated order, spins are opposed in all of the Fe–Fe pairs at 3.70 Å and in all at 3.81 Å. The real crystal's pattern can be another.", "These values may be far off, even in sign, since it is an insulator whose Fe has 4 of one spin's d orbitals, and 1 of the other's, over 80% full.", "Spin–orbit coupling is added to the collinear state by second variation. In r²SCAN the spin moments within atomic spheres are Fe ±2.33 μB. Without spin–orbit coupling, and on a rough k-mesh, the gap is about 0.6 eV.", "The easiest direction comes out as [−0.05 1 0]. Spins along c cost 0.0387 meV per magnetic atom more, and along [1 0.05 0], the hardest, 0.2365. The barrier between the first two is K = 0.069 MJ/m³, to within about 0.003 from the k-points and their smearing. K is less than semilocal functionals usually miss by in an insulator, so which direction is easier isn't settled. The order has less symmetry than the crystal, and this is for the domain whose spins are reversed by the shortest step along [1 −1 1] and kept by that along [111].", "In meV per magnetic atom, the energy along c less that along [−0.05 1 0] is made of +0.054 from spin–orbit coupling in second variation and −0.015 from the dipolar fields between the atoms (without a sample's shape). Half the change in each element's spin–orbit energy is La +0.005, Fe +0.052, N −0.005. That splits what two elements cause together equally between them, and would add up to the first part if second order were exact.", "Orbital moments are means over a site's atoms, projected on orthogonalised (Löwdin) atomic orbitals, in second variation, and positive where parallel to the atom's spin.", "The dipolar part is summed over the spin density of the run without spin–orbit coupling. It leaves out each atom's field on itself, taking an atom to be all the points that lie nearest to it. With touching spheres as the atoms, it would be −0.017 meV per magnetic atom, in place of −0.015.", "In its projected form, r²SCAN sees the spin density only along the direction that is being tested, so a tilt of the spins away from that direction has no exchange field.", "The finest k-mesh has 720 points, with a smearing of 0.05 eV. The directions are compared by their free energies at that smearing. The PAW data and the cutoff, of 561 eV, are the defaults of the DFT code.", "The remaining notes are on the crystal's structure and ground state.", "Without a U, the gap in r²SCAN of a compound with moments on an open d shell can be several times too narrow."]}, "run_times": {"this_property": ["r²SCAN single point (12 atoms, 90 k-points, spin-polarised): 25 s on 4 vCPUs (Intel Xeon).", "NumPy and SciPy, dipolar sum over the spin density: 6 s on 4 vCPUs (Intel Xeon).", "r²SCAN single point with force-theorem magnetic anisotropy, continued from the converged state (12 atoms, 90 k-points, 720-point k-mesh for the non-self-consistent bands, spin-polarised): 7.2 min on 4 vCPUs (Intel Xeon).", "Together these used 31 vCPU-minutes."]}}